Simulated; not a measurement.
{"formula": "C7H5KO5S", "space_group": "P-1", "property": "electronic permittivity and Born charges", "method": {"name": "HSE06 perturbation theory, with the ions held, on the structure from r²SCAN+rVV10", "program": "dft", "known_error": "In our tests of HSE06 on 19 crystals without moments, the electronic permittivity was typically 2% from the measured one, and at worst 35% too low, but no tested crystal was molecular or hydrogen-bonded."}, "notes": ["The indices and the reflectance, at normal incidence, hold well below the gap and above the vibrations, and the polarisability is by Clausius and Mossotti's relation. A single permittivity is a mean over directions, and the single index and the reflectance follow from the mean electronic permittivity. The principal indices are listed lowest first, and the birefringence is their spread.", "Tensors have x along a and y in the plane of a and b, and a Born tensor is that of the atom at its site's listed position, with a row for each direction of the field. An element's sites are numbered in the structure's order.", "The structure's stability wasn't tested in HSE06.", "The remaining notes are on the crystal's structure and ground state.", "The gap in r²SCAN+rVV10 is typically 20 to 30% too narrow, by our tests."], "caution": "The crystal's structure or ground state is in some doubt; see the notes after the results.", "values": {"electronic_permittivity": 2.65, "refractive_index": 1.63, "principal_refractive_indices": [1.457, 1.648, 1.762], "birefringence": 0.305, "reflectance_below_the_gap": 0.057, "electronic_polarisability_Å3_per_formula_unit": 17.5, "electronic_permittivity_tensor": [[2.76, 0, -0.15], [0, 2.35, -0.39], [-0.15, -0.39, 2.84]], "born_charges_e": [{"site": "K", "mean": 1.33, "tensor": [[1.36, -0.08, -0.12], [-0.06, 1.25, -0.19], [0, 0.01, 1.38]]}, {"site": "H1", "mean": 0.15, "tensor": [[0.18, 0.03, -0.04], [0.02, 0.14, 0.03], [-0.03, 0.04, 0.13]]}, {"site": "H2", "mean": 0.12, "tensor": [[0.07, -0.03, 0.09], [0, 0.19, 0.03], [0.03, 0.02, 0.11]]}, {"site": "H3", "mean": 0.87, "tensor": [[0.33, 0.09, -0.18], [0.14, 0.5, -0.44], [-0.4, -0.53, 1.78]]}, {"site": "H4", "mean": 0.13, "tensor": [[0.09, -0.04, 0.07], [-0.01, 0.19, 0.03], [0.04, 0.01, 0.11]]}, {"site": "H5", "mean": 0.14, "tensor": [[0.14, 0.01, -0.04], [0.02, 0.19, 0.09], [-0.03, 0.04, 0.08]]}, {"site": "C1", "mean": -0.05, "tensor": [[-0.01, 0.14, -0.32], [-0.11, -0.11, -0.01], [0.1, -0.06, -0.01]]}, {"site": "C2", "mean": -0.18, "tensor": [[-0.21, -0.2, 0.3], [0.02, -0.1, -0.01], [0.01, 0.02, -0.23]]}, {"site": "C3", "mean": 1.93, "tensor": [[2.27, 0, -0.16], [-0.09, 1.31, -0.99], [0.03, -1.13, 2.19]]}, {"site": "C4", "mean": -0.27, "tensor": [[-0.06, -0.16, 0.22], [-0.11, -0.22, 0.31], [0.17, 0.37, -0.54]]}, {"site": "C5", "mean": -0.19, "tensor": [[-0.07, -0.1, 0.06], [-0.09, -0.26, 0.04], [0.05, 0.06, -0.25]]}, {"site": "C6", "mean": -0.04, "tensor": [[-0.09, -0.1, 0.24], [0.08, -0.07, -0.13], [-0.13, -0.02, 0.05]]}, {"site": "C7", "mean": -0.17, "tensor": [[-0.02, 0.15, -0.27], [-0.06, -0.2, 0.13], [0.08, 0.09, -0.28]]}, {"site": "O1", "mean": -1.23, "tensor": [[-1.82, -0.19, 0.49], [-0.12, -0.75, 0.26], [0.32, 0.31, -1.13]]}, {"site": "O2", "mean": -1.35, "tensor": [[-1.22, 0.35, -0.1], [0.52, -1.55, 0.37], [-0.3, 0.32, -1.28]]}, {"site": "O3", "mean": -1.64, "tensor": [[-0.85, -0.03, 0.23], [-0.11, -1.33, 0.03], [0.13, -0.61, -2.74]]}, {"site": "O4", "mean": -1.35, "tensor": [[-1.1, 0.34, -0.35], [0.28, -1.01, 0.73], [-0.26, 0.88, -1.94]]}, {"site": "O5", "mean": -1.34, "tensor": [[-1.83, -0.32, 0.07], [-0.41, -0.96, 0.09], [0.11, -0.05, -1.24]]}, {"site": "S", "mean": 3.15, "tensor": [[2.84, 0.15, -0.18], [0.09, 2.81, -0.36], [0.06, 0.24, 3.8]]}]}, "structure": {"cell": {"a": 6.224, "b": 7.496, "c": 9.819, "alpha": 107.57, "beta": 99.72, "gamma": 101.67}, "sites": [["K", "2i", 0.2001, 0.2692, 0.0564], ["H", "2i", -0.0115, 0.8566, 0.2829], ["H", "2i", 0.0734, 0.1996, 0.487], ["H", "2i", 0.2921, 0.6282, 0.8605], ["H", "2i", 0.375, 0.2798, 0.6434], ["H", "2i", 0.4321, 0.323, 0.4095], ["C", "2i", 0.0769, 0.7811, 0.4755], ["C", "2i", 0.1112, 0.8107, 0.3475], ["C", "2i", 0.1835, 0.6946, 0.6946], ["C", "2i", 0.2378, 0.7292, 0.562], ["C", "2i", 0.3091, 0.7856, 0.3054], ["C", "2i", 0.4384, 0.7105, 0.5214], ["C", "2i", 0.4723, 0.7366, 0.3917], ["O", "2i", 0.0055, 0.706, 0.7277], ["O", "2i", 0.2277, 0.9513, 0.1139], ["O", "2i", 0.2614, 0.6219, 0.0244], ["O", "2i", 0.342, 0.6433, 0.772], ["O", "2i", 0.4004, 0.1137, 0.8384], ["S", "2i", 0.3564, 0.8177, 0.1399]], "relaxed_in": "r²SCAN+rVV10", "starting_structure": "a measured one from the Crystallography Open Database"}, "ground_state": {"method": "r²SCAN+rVV10", "program": "dft", "energy_above_hull_meV_per_atom": 168, "magnetic_order": "none"}, "notes_on_the_results": {"notes": ["The remaining notes are on the crystal's structure and ground state.", "Its volume ends 5% smaller than in the measured structure from which it began."]}, "run_times": {"this_property": ["HSE06 single point (38 atoms, 8 k-points): 30 s on 16 vCPUs (Intel Xeon).", "HSE06 DFPT permittivity and Born charges with their ground state (38 atoms, 8 k-points, further k-points of its own for the field's response): 3.1 min on 16 vCPUs (Intel Xeon).", "Together these used 58 vCPU-minutes."]}}